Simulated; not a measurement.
{"case": "Sn in place of Ge or Si at the interface of NiSi₀.₅Ge₀.₅(10-1) on Si₀.₅Ge₀.₅(111)", "method": "The results below are calculated by density functional theory, and not measured. Each follows the name of its functional. The learned potential PET-MAD relaxed 341 starting structures. From its lowest, r²SCAN in our DFT code (PAW, 500 eV, Gaussian smearing of 0.1 eV) relaxed 24 to 0.02 eV/Å on a shifted 3×3 k-mesh, and gave the listed sites' values on 6×5. The slab has a dipole correction. Its two ends are held, at the distance that PET-MAD's relaxation or else the clean cell gave, unless r²SCAN's stress across it was over 0.3 GPa and so reset that. HSE06, also in our DFT code, ran on the whole cell at r²SCAN's structures. Its value is its difference from r²SCAN on 3×3, added to r²SCAN's. Taking that on 2×2 instead moves the energies and shifts that are given by up to 0.01 eV. For 5 of HSE06's sites our DFT code warned that a state with a gap or unpaired electrons might lie lower, which wasn't pursued. Band edges are the bulk crystal's in the same functional, placed in the cell by the potential at its atoms. For the lower density, only each region's lowest site, and any undistorted rival of a distorted one, were relaxed again by r²SCAN in a wider cell, with spin where they had it and values on 3×3. The meshes leave a change of under about 0.03 eV between the densities unresolved. A site has spin only where a moment is given. Nothing has spin–orbit coupling.", "check_against_measurements": "This method failed its check against measurements: r²SCAN missed 14 segregation and partition energies at silicides and germanides by 0.46 eV (root mean square), against 0.28 eV for guessing zero, though nearly all of those rest on one study each and about half weren't at equilibrium. Its shifts at the lowest site missed 22 measured changes in the effective barrier, mostly at unknown densities of dopant, by 0.26 eV, against 0.29 eV for guessing no change, and had the right sign for only 11 of the 15 that were 0.1 eV or more. No measurement tested the segregation energy from the semiconductor's interior, which site is lowest, the barriers themselves, or any value in HSE06 or at the lower density.", "numerical_checks": "In 24 cases at contacts, r²SCAN single points in VASP came within 0.08 eV of our DFT code's for one segregation energy each and any shift, and a finer k-mesh moved those by up to 0.04 eV. A longer search found no lower site for that energy but for a form of Se in Si that only a dense sheet can take. A slab thinner by a fifth moved four dopants' energies at one contact by up to 0.07 eV from the semiconductor's interior and 0.13 eV from the metal's.", "limits": "This is one ordered interface at 0 K, with one dopant atom in each cell. It has no steps, dislocations, vacancies, clusters or second phases, which can dominate a real sample, and nothing tests whether so much of the dopant would dissolve.", "interface": "Calculated figures here are r²SCAN's, unless another method is named. NiSi₀.₅Ge₀.₅ (MnP type, with a = 5.21, b = 3.38 and c = 5.72 Å before straining) is laid with its (10-1) face on Si₀.₅Ge₀.₅(111), and its [1 0 1] direction along the semiconductor's [0 −1 1]. The semiconductor has r²SCAN's own lattice, and the contact is strained to fit it, by +1.4% along that direction and +0.5% across it. That leaves it under a mean tension of 2.2 GPa, which a relaxed film lacks. That stress lowers a dopant's energy inside the contact by about 0.07 eV for each 5 Å³ that it adds, and does the opposite for one that shrinks the crystal. This orientation was picked because it fits a small cell, and needn't be the one in which a real film grows. The SiGe is an ordered stand-in for the random alloy, in which every atom has two Si and two Ge neighbours. The contact's Si and Ge are ordered too. The Si₀.₅Ge₀.₅ ends in a plane of 2 Ge and 2 Si. The next plane has 2 Si and 2 Ge, and the one over it 4 Ni and 2 Ge. At the interface, 2 Si and 1 Ge lie off the contact's own sites, and are counted with it. The bonds from the semiconductor to the contact, up to 1.2 times the sum of the covalent radii, are 2 Ge–Ge of 2.40 to 2.42 Å and 2 Si–Si of 2.38 to 2.44 Å. The slab has 30 Å of the semiconductor under 16 Å of the contact. The contact's far face is held on the strained crystal's sites, and is bare. Hydrogen closes every bond of the semiconductor's far face. The learned potential PET-MAD searched over where each crystal ends and how the two lie, with single atoms of Ni and Si added or removed, and r²SCAN relaxed 10 of its lowest structures. The lowest of those was taken. Short anneals with that potential then found no lower arrangement of the same atoms. The search may have missed a lower structure, and kept only abrupt ones, so any mixing or further reaction of the two crystals is left out. The structure wasn't compared with a measured one.", "definitions": "The segregation energy is that of the cell with Sn on the lowest site found at the interface, less that with it on the lowest found in one side's interior, both in place of Ge or Si. It is negative where the dopant prefers the interface, which reaches from about 4.6 Å under the boundary to 3.6 Å over it. The boundary is the height at which Si₀.₅Ge₀.₅, below, meets NiSi₀.₅Ge₀.₅. The energies in sites count from that lowest site at the interface. Every cell is neutral and has one dopant, so in an interior too the dopants form a sheet. Its carriers can pass to the other side, 1 to 2 nm away, so that reference isn't a bulk crystal's at a set Fermi level. The shift is the doped cell's barrier for electrons less the clean cell's, from the electrostatic potential at the deep atoms of each side, so that it includes any band bending in the first 1 to 2 nm. The barrier for holes changes by as much the other way. A barrier lies between the Fermi level and a band edge of bulk Si₀.₅Ge₀.₅, and is negative where the Fermi level is in that band. Sn was also tried in place of Ni or as an interstitial, with DFT only where the potential put that near the lowest. Sites that replace different atoms are compared at the chemical potentials that the crystals Si, Ge and Ni₂SiGe set.", "dopant_density_in_1e14_per_cm2": 1.88, "segregation_energy_eV": {"from the interior of Si₀.₅Ge₀.₅": {"r2SCAN": -0.46, "HSE06": -0.51}, "from the interior of NiSi₀.₅Ge₀.₅": {"r2SCAN": -0.48, "HSE06": -0.47}}, "electron_barrier_shift_eV": {"r2SCAN": -0.05, "HSE06": -0.04}, "lowest_site_at_the_interface": {"relaxed_in": "r2SCAN", "place": "the first atomic layer of NiSi₀.₅Ge₀.₅", "sort": "in place of Si", "height_over_the_boundary_A": 1.1, "neighbours": "3 Si at 2.59 to 2.81 Å and 3 Ni at 2.63 to 2.66 Å", "replaces_atom": 87}, "partition_energy_eV": {"inside NiSi₀.₅Ge₀.₅ less inside Si₀.₅Ge₀.₅": {"r2SCAN": 0.02, "HSE06": -0.04}}, "barriers_eV": {"r2SCAN": {"clean": {"for electrons": 0.35, "for holes": 0.25}, "doped": {"for electrons": 0.3, "for holes": 0.3}}, "HSE06": {"clean": {"for electrons": 0.48, "for holes": 0.44}, "doped": {"for electrons": 0.44, "for holes": 0.48}}}, "at_a_lower_density_in_r2SCAN": {"dopant_density_in_1e14_per_cm2": 0.94, "segregation_energy_eV": {"from the interior of Si₀.₅Ge₀.₅": -0.41, "from the interior of NiSi₀.₅Ge₀.₅": -0.48}, "electron_barrier_shift_eV": -0.02, "neighbours_at_the_interface": "3 Si at 2.58 to 2.81 Å and 3 Ni at 2.64 to 2.66 Å"}, "sites": [{"relaxed_in": "r2SCAN", "place": "the interior of Si₀.₅Ge₀.₅", "sort": "in place of Ge", "height_over_the_boundary_A": -14.8, "neighbours": "2 Si at 2.53 Å and 2 Ge at 2.57 to 2.58 Å", "replaces_atom": 39, "counts_as_the_interface": false, "energy_eV": {"r2SCAN": 0.48}}, {"relaxed_in": "r2SCAN", "place": "the interior of Si₀.₅Ge₀.₅", "sort": "in place of Si", "height_over_the_boundary_A": -13.9, "neighbours": "2 Si at 2.55 to 2.56 Å and 2 Ge at 2.56 Å", "replaces_atom": 40, "counts_as_the_interface": false, "energy_eV": {"r2SCAN": 0.46, "HSE06": 0.51}}, {"relaxed_in": "r2SCAN", "place": "the sixth atomic layer of Si₀.₅Ge₀.₅", "sort": "in place of Si", "height_over_the_boundary_A": -8.4, "neighbours": "2 Si at 2.55 Å and 2 Ge at 2.56 Å", "replaces_atom": 69, "counts_as_the_interface": false, "energy_eV": {"r2SCAN": 0.47}}, {"relaxed_in": "r2SCAN", "place": "the third atomic layer of Si₀.₅Ge₀.₅", "sort": "in place of Ge", "height_over_the_boundary_A": -4.3, "neighbours": "2 Si at 2.54 to 2.55 Å and 2 Ge at 2.58 to 2.63 Å", "replaces_atom": 74, "counts_as_the_interface": true, "energy_eV": {"r2SCAN": 0.34, "HSE06": 0.39}, "electron_barrier_shift_eV": {"r2SCAN": 0.0, "HSE06": 0.0}}, {"relaxed_in": "r2SCAN", "place": "the first atomic layer of Si₀.₅Ge₀.₅", "sort": "in place of Si", "height_over_the_boundary_A": -1.0, "neighbours": "2 Si at 2.58 to 2.61 Å and 2 Ge at 2.58 Å", "replaces_atom": 86, "counts_as_the_interface": true, "energy_eV": {"r2SCAN": 0.22}, "electron_barrier_shift_eV": {"r2SCAN": 0.03}}, {"relaxed_in": "r2SCAN", "place": "the first atomic layer of NiSi₀.₅Ge₀.₅", "sort": "in place of Si", "height_over_the_boundary_A": 1.0, "neighbours": "1 Si at 2.56 Å, 2 Ge at 2.64 to 2.65 Å and 3 Ni at 2.68 to 2.99 Å", "replaces_atom": 81, "counts_as_the_interface": true, "energy_eV": {"r2SCAN": 0.09, "HSE06": 0.1}, "electron_barrier_shift_eV": {"r2SCAN": -0.05, "HSE06": -0.07}}, {"relaxed_in": "r2SCAN", "place": "the first atomic layer of NiSi₀.₅Ge₀.₅", "sort": "in place of Si", "height_over_the_boundary_A": 1.1, "neighbours": "3 Si at 2.59 to 2.81 Å and 3 Ni at 2.63 to 2.66 Å", "replaces_atom": 87, "counts_as_the_interface": true, "energy_eV": {"r2SCAN": 0.0, "HSE06": 0.0}, "electron_barrier_shift_eV": {"r2SCAN": -0.05, "HSE06": -0.04}}, {"relaxed_in": "r2SCAN", "place": "the second atomic layer of NiSi₀.₅Ge₀.₅", "sort": "in place of Ge", "height_over_the_boundary_A": 2.4, "neighbours": "4 Ni at 2.46 to 2.77 Å, 1 Si at 2.63 Å and 1 Ge at 2.92 Å", "replaces_atom": 107, "largest_move_of_another_atom_A": 0.7, "counts_as_the_interface": true, "energy_eV": {"r2SCAN": 0.16}, "electron_barrier_shift_eV": {"r2SCAN": 0.06}}, {"relaxed_in": "r2SCAN", "place": "the second atomic layer of NiSi₀.₅Ge₀.₅", "sort": "in place of Ge", "height_over_the_boundary_A": 2.5, "neighbours": "4 Ni at 2.47 to 2.72 Å, 1 Si at 2.64 Å and 1 Ge at 2.93 Å", "replaces_atom": 94, "counts_as_the_interface": true, "energy_eV": {"r2SCAN": 0.18}, "electron_barrier_shift_eV": {"r2SCAN": -0.03}}, {"relaxed_in": "r2SCAN", "place": "the interior of NiSi₀.₅Ge₀.₅", "sort": "in place of Ge", "height_over_the_boundary_A": 8.7, "neighbours": "6 Ni at 2.49 to 2.60 Å and 2 Ge at 2.87 to 2.88 Å", "replaces_atom": 136, "counts_as_the_interface": false, "energy_eV": {"r2SCAN": 0.54}}, {"relaxed_in": "r2SCAN", "place": "the interior of NiSi₀.₅Ge₀.₅", "sort": "in place of Ge", "height_over_the_boundary_A": 10.3, "neighbours": "6 Ni at 2.49 to 2.61 Å and 2 Ge at 2.87 to 2.89 Å", "replaces_atom": 123, "counts_as_the_interface": false, "energy_eV": {"r2SCAN": 0.48, "HSE06": 0.47}}], "change_in_an_electrons_potential_energy": {"about": "In r²SCAN, with the dopant on that lowest site: the median over the other atoms in slices of 4 Å, against the deep atoms of Si₀.₅Ge₀.₅.", "height_over_the_boundary_A": [-30, -26, -22, -18, -14, -10, -6, -2, 2, 6, 10, 14, 16], "eV": [0.0, 0.0, 0.0, 0.0, 0.0, 0.0, 0.0, -0.01, 0.09, 0.06, 0.05, 0.05, 0.05]}, "structures": {"about": "Cartesian positions in Å, both relaxed in r²SCAN. The doped one has the lowest site at the interface, and began from PET-MAD's relaxed structure. Atoms count from 1.", "cell": [[0.0, 6.7959, 0.0], [-7.8472, 0.0, 0.0], [0.0, 0.0, 61.7188]], "boundary_z": 38.8, "held_atoms": [1, 2, 3, 4, 13, 14, 15, 16, 25, 26, 27, 28, 126, 127, 128, 129, 130, 131, 132, 133, 145, 146, 147, 148, 149, 150, 151, 152], "clean": ["Si -3.906 2.321 8.062", "Ge -1.944 1.154 8.769", "Ge -1.944 5.625 8.037", "Si -3.906 4.532 8.863", "Si -3.904 4.570 11.219", "Ge -1.942 3.422 11.992", "Ge -1.942 1.106 11.210", "Si -3.903 6.789 12.037", "Si -3.902 0.033 14.403", "Ge -1.940 5.692 15.195", "Ge -1.940 3.374 14.430", "Si -3.901 2.250 15.237", "Si -7.829 2.321 8.062", "Ge -5.868 1.154 8.769", "Ge -5.868 5.625 8.037", "Si -7.829 4.532 8.863", "Si -7.827 4.570 11.219", "Ge -5.865 3.422 11.992", "Ge -5.865 1.106 11.210", "Si -7.827 6.789 12.037", "Si -7.825 0.033 14.403", "Ge -5.863 5.692 15.195", "Ge -5.864 3.374 14.430", "Si -7.825 2.250 15.237", "H -3.906 2.386 6.569", "H -1.944 5.560 6.500", "H -7.829 2.386 6.569", "H -5.867 5.560 6.500", "Si -3.900 2.293 17.605", "Ge -1.938 1.160 18.400", "Ge -1.938 5.640 17.634", "Si -3.900 4.512 18.438", "Si -3.898 4.554 20.808", "Ge -1.935 3.423 21.605", "Ge -1.936 1.108 20.837", "Si -3.897 6.775 21.639", "Si -3.896 0.022 24.008", "Ge -1.933 5.687 24.804", "Ge -1.933 3.370 24.044", "Si -3.894 2.240 24.847", "Si -3.891 2.283 27.218", "Ge -1.930 1.147 28.023", "Ge -1.931 5.635 27.240", "Si -3.897 4.510 28.033", "Si -3.898 4.558 30.398", "Ge -1.944 3.420 31.182", "Ge -1.926 1.091 30.467", "Si -3.894 6.763 31.275", "Si -3.888 0.005 33.658", "Ge -1.907 5.667 34.411", "Ge -1.955 3.369 33.606", "Si -3.898 2.238 34.457", "Si -7.823 2.293 17.605", "Ge -5.861 1.160 18.401", "Ge -5.861 5.640 17.634", "Si -7.823 4.512 18.437", "Si -7.821 4.554 20.807", "Ge -5.859 3.422 21.607", "Ge -5.859 1.108 20.838", "Si -7.821 6.775 21.637", "Si -7.820 0.023 24.006", "Ge -5.859 5.688 24.803", "Ge -5.857 3.370 24.046", "Si -7.819 2.240 24.847", "Si -7.817 2.281 27.219", "Ge -5.852 1.153 28.017", "Ge -5.859 5.638 27.238", "Si -7.817 4.505 28.041", "Si -7.816 4.548 30.409", "Ge -5.849 3.424 31.203", "Ge -5.847 1.101 30.457", "Si -7.800 6.758 31.264", "Si -7.788 0.004 33.639", "Ge -5.835 5.655 34.498", "Ge -5.850 3.370 33.639", "Si 0.010 2.257 34.374", "Si -3.887 2.290 36.835", "Ge -1.939 1.128 37.555", "Ge -1.864 5.598 36.844", "Si -3.779 4.477 37.743", "Si -3.250 4.398 40.062", "Ge -1.366 1.008 39.908", "Si -0.017 2.304 36.712", "Ge -5.905 1.178 37.484", "Ge -5.824 5.570 36.982", "Si -7.809 4.441 37.780", "Si -0.032 4.397 40.213", "Ge -6.777 1.083 39.715", "Ni -7.041 1.016 43.625", "Ni -2.861 2.677 43.672", "Ni -1.629 2.956 41.282", "Ni -5.666 0.993 41.605", "Si -1.393 1.013 42.777", "Ge -4.016 2.609 41.501", "Si -7.208 2.757 42.037", "Ge -4.613 1.006 43.746", "Ni -5.162 2.776 45.259", "Ni -1.363 1.008 45.104", "Si -4.884 1.009 46.758", "Ge -7.519 2.696 45.303", "Si -2.892 2.709 45.951", "Ni -6.908 4.399 43.721", "Ni -2.855 6.140 43.669", "Ni -1.629 5.855 41.274", "Ni -5.728 4.419 41.356", "Si -1.311 4.407 43.018", "Ge -4.003 6.200 41.497", "Si -7.222 6.054 42.050", "Ge -4.546 4.410 43.537", "Ni -5.162 6.037 45.263", "Ni -1.386 4.408 45.219", "Si -4.858 4.407 46.818", "Ge -7.516 6.117 45.295", "Si -2.891 6.105 45.949", "Ni -2.613 1.008 47.487", "Ni -6.414 2.699 47.554", "Ge -0.268 1.008 47.418", "Ni -6.165 1.009 51.337", "Ni -2.096 2.706 51.377", "Ni -0.865 2.705 49.052", "Ni -4.913 1.009 49.025", "Si -0.564 1.009 50.609", "Ge -3.216 2.701 49.153", "Si -6.453 2.704 49.809", "Ge -3.811 1.009 51.281", "Ni -1.909 1.009 55.179", "Ni -5.703 2.708 55.219", "Ni -4.457 2.708 52.899", "Ni -0.663 1.009 52.860", "Si -4.171 1.009 54.442", "Ge -6.812 2.708 52.979", "Si -2.195 2.708 53.636", "Ge -7.401 1.009 55.099", "Ni -2.597 4.407 47.527", "Ni -6.414 6.115 47.555", "Ge -0.247 4.408 47.432", "Ni -6.166 4.407 51.332", "Ni -2.096 6.108 51.377", "Ni -0.865 6.108 49.052", "Ni -4.912 4.407 49.046", "Si -0.570 4.407 50.609", "Ge -3.217 6.112 49.153", "Si -6.453 6.110 49.809", "Ge -3.807 4.407 51.290", "Ni -1.909 4.407 55.179", "Ni -5.703 6.106 55.219", "Ni -4.457 6.106 52.899", "Ni -0.663 4.407 52.860", "Si -4.171 4.407 54.442", "Ge -6.812 6.106 52.979", "Si -2.195 6.106 53.636", "Ge -7.401 4.407 55.099"], "doped": ["Si -3.906 2.321 7.846", "Ge -1.944 1.154 8.553", "Ge -1.944 5.625 7.821", "Si -3.906 4.532 8.646", "Si -3.902 4.570 11.003", "Ge -1.939 3.422 11.779", "Ge -1.940 1.105 10.995", "Si -3.901 6.788 11.823", "Si -3.898 0.031 14.191", "Ge -1.935 5.690 14.984", "Ge -1.936 3.372 14.218", "Si -3.897 2.248 15.027", "Si -7.829 2.321 7.846", "Ge -5.868 1.154 8.553", "Ge -5.868 5.625 7.821", "Si -7.829 4.532 8.646", "Si -7.825 4.570 11.003", "Ge -5.863 3.422 11.779", "Ge -5.863 1.105 10.995", "Si -7.825 6.788 11.823", "Si -7.821 0.031 14.191", "Ge -5.859 5.690 14.984", "Ge -5.859 3.372 14.218", "Si -7.821 2.248 15.027", "H -3.906 2.386 6.352", "H -1.944 5.560 6.283", "H -7.829 2.386 6.352", "H -5.867 5.560 6.283", "Si -3.894 2.290 17.396", "Ge -1.932 1.157 18.193", "Ge -1.932 5.638 17.424", "Si -3.893 4.509 18.229", "Si -3.890 4.551 20.600", "Ge -1.927 3.419 21.400", "Ge -1.928 1.104 20.632", "Si -3.889 6.771 21.435", "Si -3.886 0.017 23.806", "Ge -1.923 5.682 24.604", "Ge -1.923 3.366 23.839", "Si -3.883 2.235 24.644", "Si -3.879 2.277 27.018", "Ge -1.916 1.143 27.821", "Ge -1.918 5.628 27.043", "Si -3.883 4.503 27.839", "Si -3.882 4.551 30.207", "Ge -1.929 3.412 31.000", "Ge -1.908 1.087 30.264", "Si -3.879 6.766 31.062", "Si -3.873 0.018 33.439", "Ge -1.915 5.670 34.210", "Ge -1.938 3.360 33.432", "Si -3.878 2.233 34.300", "Si -7.817 2.290 17.396", "Ge -5.855 1.157 18.193", "Ge -5.855 5.638 17.424", "Si -7.816 4.509 18.229", "Si -7.813 4.550 20.600", "Ge -5.850 3.419 21.401", "Ge -5.851 1.104 20.632", "Si -7.813 6.770 21.433", "Si -7.810 0.017 23.803", "Ge -5.848 5.683 24.603", "Ge -5.846 3.366 23.841", "Si -7.809 2.235 24.640", "Si -7.805 2.276 27.012", "Ge -5.843 1.148 27.814", "Ge -5.846 5.630 27.041", "Si -7.804 4.495 27.843", "Si -7.801 4.533 30.214", "Ge -5.832 3.416 31.019", "Ge -5.837 1.097 30.255", "Si -7.786 6.743 31.059", "Si -7.775 -0.022 33.433", "Ge -5.799 5.660 34.289", "Ge -5.827 3.360 33.461", "Si 0.032 2.222 34.167", "Si -3.863 2.289 36.698", "Ge -1.909 1.137 37.447", "Ge -1.898 5.630 36.645", "Si -3.754 4.469 37.644", "Si -3.271 4.404 40.027", "Ge -1.320 1.019 39.823", "Si 0.011 2.246 36.498", "Ge -5.881 1.183 37.378", "Ge -5.754 5.597 36.772", "Si -7.786 4.451 37.332", "Sn 0.011 4.375 39.920", "Ge -6.728 1.115 39.643", "Ni -7.014 1.011 43.656", "Ni -2.860 2.678 43.680", "Ni -1.662 2.879 41.310", "Ni -5.682 0.994 41.589", "Si -1.381 1.011 42.793", "Ge -4.016 2.597 41.488", "Si -7.204 2.739 42.085", "Ge -4.602 1.006 43.730", "Ni -5.162 2.768 45.256", "Ni -1.359 1.007 45.112", "Si -4.883 1.010 46.761", "Ge -7.519 2.703 45.305", "Si -2.888 2.709 45.949", "Ni -6.900 4.402 43.714", "Ni -2.854 6.141 43.675", "Ni -1.651 5.931 41.287", "Ni -5.652 4.417 41.393", "Si -1.317 4.411 42.980", "Ge -4.002 6.217 41.482", "Si -7.215 6.067 42.081", "Ge -4.532 4.411 43.550", "Ni -5.163 6.048 45.260", "Ni -1.382 4.409 45.199", "Si -4.859 4.407 46.811", "Ge -7.518 6.110 45.301", "Si -2.889 6.105 45.947", "Ni -2.610 1.009 47.487", "Ni -6.412 2.702 47.555", "Ge -0.265 1.009 47.420", "Ni -6.165 1.009 51.338", "Ni -2.095 2.705 51.377", "Ni -0.864 2.707 49.053", "Ni -4.913 1.010 49.026", "Si -0.563 1.009 50.609", "Ge -3.215 2.702 49.152", "Si -6.451 2.705 49.811", "Ge -3.810 1.009 51.282", "Ni -1.909 1.009 55.179", "Ni -5.703 2.708 55.219", "Ni -4.457 2.708 52.899", "Ni -0.663 1.009 52.860", "Si -4.171 1.009 54.442", "Ge -6.812 2.708 52.979", "Si -2.195 2.708 53.637", "Ge -7.401 1.009 55.100", "Ni -2.598 4.408 47.523", "Ni -6.412 6.112 47.556", "Ge -0.249 4.407 47.428", "Ni -6.163 4.407 51.333", "Ni -2.095 6.109 51.377", "Ni -0.863 6.107 49.052", "Ni -4.910 4.407 49.042", "Si -0.567 4.407 50.610", "Ge -3.215 6.113 49.153", "Si -6.451 6.109 49.811", "Ge -3.805 4.407 51.290", "Ni -1.909 4.407 55.179", "Ni -5.703 6.106 55.219", "Ni -4.457 6.106 52.899", "Ni -0.663 4.407 52.860", "Si -4.171 4.407 54.442", "Ge -6.812 6.106 52.979", "Si -2.195 6.106 53.637", "Ge -7.401 4.407 55.100"]}, "run_times": ["r²SCAN relaxation in our DFT code, 29 runs (152 to 153 atoms): 228 to 665 s each on 16 vCPUs (AMD EPYC).", "search of the dopant's sites with the learned potential PET-MAD (152 atoms): 588 s on 16 vCPUs (AMD EPYC).", "r²SCAN single point in our DFT code, 31 runs (2 to 152 atoms): 5 to 740 s each on 16 vCPUs (AMD EPYC, Intel Xeon).", "HSE06 single point in our DFT code, 6 runs (152 atoms): 307 to 688 s each on 60 vCPUs (AMD EPYC, Intel Xeon).", "HSE06 single point in our DFT code, 6 runs (152 atoms): 178 to 220 s each on 32 vCPUs (AMD EPYC).", "HSE06 single point in our DFT code, 2 runs (2 atoms): 6 to 7 s each on 16 vCPUs (AMD EPYC).", "r²SCAN relaxation in our DFT code, 4 runs (304 atoms): 370 to 464 s each on 32 vCPUs (AMD EPYC).", "r²SCAN single point in our DFT code, 4 runs (304 atoms): 423 to 667 s each on 32 vCPUs (AMD EPYC).", "r²SCAN band edges of a bulk crystal in our DFT code, 2 runs (4 atoms): 8 to 9 s each on 16 vCPUs (AMD EPYC).", "HSE06 band edges of a bulk crystal in our DFT code (4 atoms): 20 s on 16 vCPUs (AMD EPYC)."]}